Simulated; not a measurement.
{"formula": "SrCa5O6", "space_group": "C2/m", "property": "point defect", "of": {"defect": "Sr vacancy"}, "method": {"name": "HSE06 supercell at one k-point, with the atoms held where r²SCAN left them after a search in PBEsol, and corrected for its size", "program": "VASP 6.6.1, with our DFT code for the band gap and the permittivities, and pydefect 0.10.1 for the correction", "known_error": "This sort of defect wasn't checked systematically, but donors' levels deeper than 0.1 eV were 0.3 eV from measured ones on average, and anion vacancies' 0.5 eV; it binds localised holes less deeply than our study in r²SCAN, by up to 2 eV in the widest gaps."}, "notes": ["Charges from +2 to −2 were calculated, in a supercell of 60 atoms whose images lie 9.7 Å apart. There, at one mean-value k-point, away from Γ, VASP relaxed 22 defect structures with PBEsol, and then, with r²SCAN, the best at each charge that the defect held. A relaxation stops, often at its first step in the second functional, once it is predicted to gain under 4 meV more in the first or 8 meV in the second, and that gain is counted. One that runs out of steps may have up to 50 meV left. The size correction (after Kumagai and Oba) uses a static permittivity of 15.3 to 15.6 by axis.", "VASP then ran HSE06 on six of the defect's structures and on the perfect cell, with the atoms held. Those are the states that were stable in r²SCAN or might become so, and the hybrid hasn't tested any other charge. The valence-band top is the perfect cell's highest level, moved by r²SCAN's step from its k-point to the true top, and the gap of 5.2 eV is HSE06's by our DFT code.", "At a charge of 0 or above, the vacancy's holes can bond the anions around it in many ways. So further starting structures brought those anions together, or moved one towards the empty site. The most promising new structures, if any, were also relaxed in r²SCAN, and count where it finds them clearly lower. A still lower one isn't ruled out.", "Only the nearest neighbours are listed, so longer bonds may be left out.", "The remaining notes are on the crystal's structure and ground state.", "The gap in r²SCAN is typically 20 to 30% too narrow, by our tests."], "caution": "Some of these results are doubtful; see the notes after them.", "structure": {"cell": {"a": 5.954, "b": 10.314, "c": 5.949, "beta": 109.48}, "sites": [["Sr", "2a", 0, 0, 0], ["Ca", "2d", 0, 0.5, 0.5], ["Ca", "4g", 0, 0.3334, 0], ["Ca", "4h", 0, 0.1683, 0.5], ["O", "4i", 0.2582, 0, 0.7435], ["O", "8j", 0.2433, 0.3281, 0.7462]], "relaxed_in": "r²SCAN", "starting_structure": "a calculated one from the Alexandria database"}, "values": {"host_band_gap_eV": 5.19, "stable_charges": null, "transition_levels": [{"charges": "+2/-1", "above_valence_band_eV": null, "below_conduction_band_eV": null}, {"charges": "-1/-2", "above_valence_band_eV": 0.86, "below_conduction_band_eV": 4.34}]}, "ground_state": {"method": "r²SCAN", "program": "our DFT code", "energy_above_hull_meV_per_atom": 19, "magnetic_order": "none"}, "notes_on_the_results": {"notes": ["As the Fermi level rises through the gap, the defect's charge seems to go from +2 to −1, then −2. (+2/−1) isn't settled: at a charge of 0, a further hole may well be held like the one before it, but this method can't show by how much. Whatever that state's energy, the charges +1 and −1 cross 0.49 eV above the valence-band top and 4.70 eV below the conduction-band bottom, so the acceptor level is at least that deep. The charge of +2 may not be stable at all, since the state at a charge of 0 may lie lower. (−1/−2) lies 0.86 eV above the valence-band top and 4.34 eV below the conduction-band bottom.", "Counting from the valence-band top, the study from r²SCAN's energies, in the same gap, has (+2/+1) at 0.09 eV; (+1/−1) unsettled at 0.19 eV; (−1/−2) at 1.38 eV. That study's energy at a charge of −1 isn't plain r²SCAN's, whose self-interaction tends to spread a carrier. The trapped hole's energy is taken from its orbital, as calculated in the same structure without that carrier. Not all of that study's levels are settled.", "At a charge of −2, its 6 nearest O (at first 2.50 Å away) move about 0.1 Å outwards. At a charge of −1, with one unpaired electron and 71% of the atoms' spin on one O, its 6 nearest O (at first 2.50 Å away) move about 0.1 Å outwards. At a charge of +2, one O atom nearby moves 2.2 Å, into the empty site, and then has 2 O at 1.50 Å.", "At a charge of +1, HSE06 leaves a force of 1.5 eV/Å, net of any in the perfect cell, on an atom of a localised state that misses being stable by 0.01 eV, so that state might gain up to some tenths of an eV by relaxing. With self-interaction taken out, the study in r²SCAN traps a hole 1.38 eV from the valence-band top, at a charge of −1. Methods can differ by half an eV or more on such a carrier, even on one structure.", "These further numbers aren't settled. By HSE06's own states, at +2, +1, 0, −1 and −2, (0/−1) lies 0.10 eV inside the valence band, and (+2/−1) lies 0.50 eV above the valence-band top.", "HSE06 often makes so wide a gap too narrow, by a few tenths of an eV or, in the widest, by over 2 eV, so levels may lie further from one edge or both than is given, and one just inside the true gap may be missed."]}, "run_times": {"this_property": ["Our DFT code, r²SCAN single point (12 atoms, 60 k-points): 9 s on 4 vCPUs (AMD EPYC).", "Our DFT code, HSE06 single point with band energies (12 atoms, 36 k-points, bands at 1 k-point): 34 s on 16 vCPUs (AMD EPYC).", "Our DFT code, r²SCAN single point with band energies (12 atoms, 5×5×5 k-mesh, bands at 4 k-points): 13 s on 4 vCPUs (AMD EPYC).", "Our DFT code, r²SCAN DFPT Γ-point phonons, permittivity and Born charges with their ground state (12 atoms, 60 k-points, further k-points of its own for the field's response): 26 s on 16 vCPUs (AMD EPYC).", "pydefect, finite-size charge corrections, 32 runs: 2 to 4 s each on 4 vCPUs (AMD EPYC), summing to 91 s.", "Its runs, timed or not, include those on the perfect crystal, and the semilocal search for the defect's structures."]}}